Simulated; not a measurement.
{"formula": "Sc7Ni2Te2", "space_group": "Imm2", "property": "relaxed structure and formation energy", "method": {"name": "r²SCAN", "program": "dft", "known_error": "On alloys and other crystals with few anions or none in our tests, it missed measured formation enthalpies by 0.05 eV per atom and volumes by 1.5% on average. Its competing phases and elements may have used any of our builds. Put on one zero, their energies agreed within 0.13 meV per atom in nine of ten, but about one magnetic run in fifty ended in another state."}, "notes": ["A learned potential took the relaxation's first steps, and DFT finished it. No distortion of lower symmetry was looked for, except any that an order of spins or orbitals brings, so the crystal may be unstable against one.", "The values with spin–orbit coupling rest on a further run, with no atom moved and the spins started along c. All the others leave it out.", "The hull is built from a list of measured and predicted phases of these elements, in the same method. Most of those were relaxed by a learned potential and then loosely by DFT, which in a few left the potential's cell as it was.", "In our tests the cohesive energies of 22 transition metals missed by 0.4 eV per atom on average, and a compound carries its elements' errors in proportion.", "The states at the Fermi level are averaged over about 0.1 eV.", "A label such as Sc1 counts that element's sites, in the structure's order.", "The formation energy is relative to hcp Sc (ferromagnetic in r²SCAN, unlike the real metal; the moments lower that metal by about 40 meV per Sc atom), ferromagnetic fcc Ni and trigonal Te.", "Our list of phases has no other structure of this formula, so none was compared."], "caution": "Some of these results are doubtful; see the notes after them.", "structure": {"cell": {"a": 3.671, "b": 14.344, "c": 8.997}, "sites": [["Sc", "2a", 0, 0, 0], ["Sc", "4d", 0, 0.1346, 0.416], ["Sc", "4d", 0, 0.3132, 0.6225], ["Sc", "4d", 0, 0.3539, 0.2729], ["Ni", "4d", 0, 0.2355, 0.9347], ["Te", "2a", 0, 0, 0.663], ["Te", "2b", 0, 0.5, 0.7622]], "relaxed_in": "r²SCAN", "before_relaxation": {"source": "a calculated one, made by putting other elements into a structure from the Materials Project or the Crystallography Open Database and relaxing it with the learned potential PET-OMat", "space_group": "Imm2", "cell": {"a": 3.678, "b": 14.496, "c": 8.959}, "sites": [["Sc", "2a", 0, 0, 0], ["Sc", "4d", 0, 0.1346, 0.4196], ["Sc", "4d", 0, 0.315, 0.625], ["Sc", "4d", 0, 0.3521, 0.2697], ["Ni", "4d", 0, 0.2355, 0.9363], ["Te", "2a", 0, 0, 0.6651], ["Te", "2b", 0, 0.5, 0.7654]]}}, "values": {"formation_energy_eV_per_atom": -0.692, "energy_above_hull_meV_per_atom": 5, "cohesive_energy_eV_per_atom": 4.51, "band_gap_eV": 0.0, "states_at_fermi_level_per_eV_per_atom": 0.74, "unenhanced_sommerfeld_coefficient_mJ_per_K2_per_mol_of_atoms": 1.75, "density_g_per_cm3": 4.82, "volume_Å3_per_atom": 21.54, "magnetic_order": "ferromagnetic", "kind_of_order_is_decided_in_this_method": false, "net_moment_μB_per_formula_unit": 0.69, "formation_energy_with_spin_orbit_eV_per_atom": -0.688, "band_gap_with_spin_orbit_eV": 0.0, "states_at_fermi_level_with_spin_orbit_per_eV_per_atom": 0.74, "dimensions_of_bonding": 3, "is_polar": true, "nearest_neighbours_Å": {"Sc–Ni": 2.59, "Sc–Te": 2.94}, "neighbours": {"Sc1": "3 Te (2 at 2.99 and 1 at 3.03 Å), 2 Ni at 3.43 Å and 10 Sc (4 at 3.43, 4 at 3.45 and 2 at 3.67 Å)", "Sc2": "2 Ni at 2.62 Å (89° apart), 3 Te (1 at 2.94 and 2 at 3.00 Å) and 8 Sc at 3.16 to 3.70 Å", "Sc3": "3 Ni (2 at 2.59 and 1 at 3.02 Å, the nearest two 90° apart), 1 Te at 2.96 Å and 10 Sc at 3.16 to 3.67 Å", "Sc4": "2 Ni at 2.67 Å (87° apart), 2 Te at 2.96 Å and 10 Sc at 3.20 to 3.70 Å [1 more Ni at 3.48 Å]", "Ni": "9 Sc (6 at 2.59 to 2.67, 1 at 3.02 and 2 at 3.43 to 3.48 Å)", "Te1": "7 Sc (2 at 2.94, 4 at 2.96 and 1 at 3.03 Å)", "Te2": "8 Sc (2 at 2.96, 2 at 2.99 and 4 at 3.00 Å)"}, "shortest_distances_of_other_pairs_Å": {"Ni–Ni": 3.67}, "lowest_mixture_of_other_formulas": [{"formula": "Sc6NiTe2", "space_group": "P-62m", "share_of_atoms": 0.545, "formation_energy_eV_per_atom": -0.743, "structure_is_from": "the Materials Project"}, {"formula": "Sc5Ni2Te2", "space_group": "Pnma", "share_of_atoms": 0.273, "formation_energy_eV_per_atom": -0.843, "structure_is_from": "the Materials Project"}, {"formula": "Sc2Ni", "space_group": "Pnma", "share_of_atoms": 0.182, "formation_energy_eV_per_atom": -0.337, "structure_is_by_analogy": true}], "energy_above_that_mixture_meV_per_atom": 5}, "notes_on_the_results": {"notes": ["Through its 1 to 3 Te, each Sc shares a face with 0 to 1 Sc, edges with 0 to 2 Sc, and corners with 7 to 16 Sc (Sc–Te–Sc 67 to 141°). That count leaves out Ni.", "The relaxed crystal is itself among the listed phases, one built by analogy with a form of Lu₇Ni₂Te₂.", "The magnetic order is undecided, since the lowest states are too close to rank with confidence. DFT often gives a metal weak moments that the real one lacks, so this one's may not be real."]}, "run_times": {"relaxation_and_ground_state": ["r²SCAN single point, 14 runs (11 atoms): from 27 s (144 k-points, spin-polarised, light settings) to 5.2 min (432 k-points, spin-polarised) on 4 vCPUs, summing to 17 min.", "r²SCAN relaxation (11 atoms, 192 k-points, 5 steps): 58 s on 4 vCPUs (Intel Xeon 6975P-C).", "r²SCAN single point with band energies (11 atoms, 432 k-points, bands at 166 k-points, spin-polarised): 4.8 min on 4 vCPUs (Intel Xeon 6975P-C).", "r²SCAN single point with density of states (11 atoms, 96 k-points, 768-point k-mesh for the density of states, spin-polarised): 77 s on 4 vCPUs (Intel Xeon 6975P-C).", "r²SCAN+SOC single point with density of states (11 atoms, 96 k-points, 768-point k-mesh for the density of states): 8.5 min on 4 vCPUs (Intel Xeon 6975P-C).", "Together these used 2.2 vCPU-hours."]}}